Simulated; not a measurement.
{"formula": "Gd2W2O7", "space_group": "I4_1/a", "property": "band gap", "method": {"name": "HSE06, without phonons or spin–orbit coupling", "program": "dft", "known_error": "In our one test on a magnet of a 4d or 5d metal HSE06's gap was about 2 eV wider than the measured one, and in 44 magnetic insulators of 3d metals it missed by 0.7 eV on average."}, "notes": ["The least direct gap is taken within one spin.", "HSE06's band edges were sought on its k-mesh, at points where the ground state's bands lie at or near their edges, and where its own levels pointed to a narrower gap. So a place that symmetry doesn't fix is usually taken from those bands, and is only rough.", "Spin–orbit coupling, which is left out, may change this gap.", "An atomic sphere holds only a third to three quarters of a 4d or 5d ion's spin.", "Coordinates of k are in the reciprocal axes of the conventional cell.", "The remaining notes are on the crystal's structure and ground state.", "The gap in r²SCAN+U may be too narrow, but a U on Mo or W can also open a gap in a crystal that is really a metal.", "The magnetic orders were compared without spin–orbit coupling, which is strong on W, and can change which is lowest.", "r²SCAN+U can choose the wrong magnetic order, or give one to a crystal that really has none.", "With a U, an order of the d orbitals can distort a crystal far more than it really does."], "caution": "Some of these results are doubtful; see the notes after them.", "values": {"band_gap_eV": 0.68, "gap_type": "indirect", "valence_top_at": "near k = (0.67, 0.25, 0)", "conduction_bottom_at": "Γ", "least_direct_gap_eV": 1.18, "least_direct_gap_at": "near k = (0.25, 0.67, 0)", "band_gap_with_spin_orbit_eV": null, "sizes_of_the_largest_moments_within_atomic_spheres_μB": {"Gd": 6.87, "W": 0.95}}, "structure": {"origin_choice": 2, "cell": {"a": 7.36, "c": 10.382}, "sites": [["Gd", "8c", 0, 0, 0], ["W", "8d", 0, 0, 0.5], ["O", "4a", 0, 0.25, 0.125], ["O", "8e", 0, 0.25, 0.4142], ["O", "16f", 0.209, 0.0348, 0.6332]], "relaxed_in": "r²SCAN+U (U = 3 eV on W)", "starting_structure": "a guess, made by putting other elements into another crystal's structure, and relaxing or resizing it with learned potentials"}, "ground_state": {"method": "r²SCAN+U", "program": "dft", "energy_above_hull_meV_per_atom": 39, "band_gap_eV": 1.13, "band_gap_with_spin_orbit_eV": 1.16, "magnetic_order": "ferromagnetic", "kind_of_order_is_decided_in_this_method": false}, "notes_on_the_results": {"notes": ["Both edges belong to the majority spin.", "HSE06 can hold up moments and open a false gap in a compound of a 4d or 5d metal that is really a metal, as many ruthenates and molybdates are.", "HSE06 with spin–orbit coupling isn't set up here for magnets. The change that the coupling makes in r²SCAN+U would leave a gap of 0.71 eV, but what it does to this partly filled shell there needn't hold in HSE06.", "The remaining notes are on the crystal's structure and ground state.", "The crystal's relaxation began in space group Fd-3m with 22 atoms in the primitive cell, and didn't keep that symmetry.", "The lowest calculated mixture of competing phases rests on the fitted energy of W, with which that metal's compounds are usually off by 0.1 eV for each of its atoms, and seldom by over 0.3. Alloys and other metal-rich compounds of W are left out in r²SCAN+U, and one of them might lower the mixture.", "The magnetic order is undecided, since the lowest states are too close to rank with confidence."]}, "run_times": {"this_property": ["HSE06 single point with band energies, 2 runs (22 atoms, 3×3×3 k-mesh, bands at 7 k-points, spin-polarised): 61 to 73 s each on 16 vCPUs (AMD EPYC).", "PBEsol+U single point, 2 runs (22 atoms, 2×2×2 k-mesh, spin-polarised): 8 s each on 4 vCPUs.", "PBEsol+U search for the lowest filling of the orbitals (22 atoms, 2×2×2 k-mesh, spin-polarised, light settings): 2.0 min on 4 vCPUs (AMD EPYC).", "Together these used 45 vCPU-minutes."]}}